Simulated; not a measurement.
{"formula": "ScNiSn", "space_group": "P-62m", "property": "electric field gradients and quadrupole couplings", "method": {"name": "r²SCAN", "program": "our DFT code", "known_error": "In our tests on 74 crystals, 83 quadrupole couplings of various elements lay typically 10% from the measured ones, and within 25% four times in five, though small ones can be far off."}, "notes": ["The gradients are for atoms at rest. Vzz is the tensor's principal value of largest size. A coupling is the size of eQVzz/h, for the isotope's tabulated quadrupole moment Q (Stone, IAEA, INDC(NDS)-0833, 2021). A site's number counts its element's sites in the structure's order.", "Spin–orbit coupling is left out, which can move the gradients at and beside Sn. In our tests it moved some heavy elements' by next to nothing, and Bi's in Bi₂Se₃ by over half."], "caution": "Some of these results are doubtful; see the notes after them.", "structure": {"cell": {"a": 7.188, "c": 3.529}, "sites": [["Sc", "3f", 0.3959, 0, 0], ["Ni", "1a", 0, 0, 0], ["Ni", "2d", "1/3", "2/3", 0.5], ["Sn", "3g", 0.7296, 0, 0.5]], "relaxed_in": "r²SCAN", "starting_structure": "a calculated one from the Materials Project"}, "values": {"sites": {"Sc": {"Vzz_1e21_V_per_m2": -1.29, "asymmetry": 0.51, "Vzz_axis": "at right angles to c", "isotope": "45Sc", "quadrupole_coupling_size_MHz": 6.84, "highest_NQR_line_MHz": 1.43}, "Ni1": {"Vzz_1e21_V_per_m2": 4.21, "asymmetry": 0.0, "isotope": "61Ni", "quadrupole_coupling_size_MHz": 16.5, "highest_NQR_line_MHz": 8.25}, "Ni2": {"Vzz_1e21_V_per_m2": 2.72, "asymmetry": 0.0, "isotope": "61Ni", "quadrupole_coupling_size_MHz": 10.7, "highest_NQR_line_MHz": 5.34}, "Sn": {"Vzz_1e21_V_per_m2": -9.48, "asymmetry": 0.94}}}, "ground_state": {"method": "r²SCAN", "program": "our DFT code", "energy_above_hull_meV_per_atom": 0, "magnetic_order": "none"}, "notes_on_the_results": {"notes": ["The gradient at Ni1 and Ni2 is less sure than the known error says. In our repeats of gradients over 0.3 × 10²¹ V/m² that passed our other checks, our DFT code's and VASP's sizes differed by over a quarter at 17 of 48 sites of Ni and 12 of 44 of Ir, against 4% of all others.", "At Ni1, Ni2 and Sn, a coarser mesh of k-points may change the gradient by up to a quarter, or by 0.04 × 10²¹ V/m² where it is small.", "Where the asymmetry is near 1, Vzz's sign and axis say little."]}, "run_times": {"this_property": ["Our DFT code, r²SCAN single point with electric field gradients (9 atoms, 3,312 k-points): 19 s on 16 vCPUs (AMD EPYC).", "Our DFT code, r²SCAN single point with electric field gradients (9 atoms, 1,458 k-points): 34 s on 4 vCPUs (AMD EPYC).", "Together these used 7.3 vCPU-minutes."]}}